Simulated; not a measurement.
{"formula": "Gd2Co17", "space_group": "R-3m", "property": "orbital make-up of the electronic states", "method": {"name": "r²SCAN, with Löwdin's projections of the states", "program": "our DFT code", "known_error": "In our tests on 61 crystals, our DFT code and VASP agreed within 0.05 eV on a centre and 1 point on a share nine times in ten, but another choice of orbitals often changes a share by 10 to 60% of itself, and typically moves a centre by 0.1 eV, or by 0.3 for an early metal's d and 0.7 for a metal's p."}, "notes": ["Our DFT code projects the states on free atoms' orbitals, made orthogonal by Löwdin's method, and our own script averages over energy, so counts and shares are approximate.", "A shell's centre is the mean energy of the middle 80% of its filled states, over all its element's atoms, and its marks are the means around their 10% and 90% points. Its count includes its share of the bonds, so a formally empty shell has one too.", "r²SCAN puts Gd's filled 4f states about 3 eV too high, and its empty ones too low.", "Energies are from the Fermi level, and states are counted down to −12 eV, or −17 for Gd 5d. A shell may have gaps between its marks, so its centre is a mean and needn't be a level. Weight in a distant band can pull a mark far out, and the centre too.", "Densities of states are of both spins, and are converged to about 5%, except beside narrow peaks and in dips. Those at the Fermi level are averaged over about 0.1 eV, so beside a steep edge they take in its tail.", "The rest of the states lies in shells that aren't named, such as most elements' outer s, or in no orbital, as between the atoms. Most metals' empty p shells aren't projected on, so their neighbours' counts and shares take in part of that weight.", "The d shell of Gd is wide enough to take in part of the neighbours' states, so its weight in the filled states and at the Fermi level can be too high.", "These states are calculated without spin–orbit coupling, which would split Gd 4f.", "The remaining notes are on the crystal's structure and ground state.", "r²SCAN can give a metal moments that are too large, or that the real one lacks, and can choose the wrong order."], "structure": {"cell": {"a": 8.29, "c": 12.095}, "sites": [["Gd", "6c", 0, 0, 0.3441], ["Co", "6c", 0, 0, 0.0944], ["Co", "9d", 0.5, 0, 0.5], ["Co", "18f", 0.2895, 0, 0], ["Co", "18h", 0.165, 0.835, 0.1773]], "relaxed_in": "r²SCAN", "starting_structure": "a measured one from the Crystallography Open Database"}, "values": {"filled_shells": {"Gd 5d": {"electrons_per_atom": 2.6, "centre_eV": -2.87, "lower_mark_eV": -5.5, "upper_mark_eV": -0.7}, "Gd 4f": {"electrons_per_atom": 7.0, "centre_eV": -4.84, "lower_mark_eV": -4.9, "upper_mark_eV": -4.7}, "Co 3d": {"electrons_per_atom": 7.7, "centre_eV": -2.9, "lower_mark_eV": -4.9, "upper_mark_eV": -1.0}}, "states_at_the_fermi_level_per_eV_per_atom": 0.85, "mean_states_per_eV_per_atom_in_ranges_from_the_fermi_level": {"−1.5 to 0 eV": 0.82, "−0.3 to 0 eV": 0.79, "0 to 0.3 eV": 0.99, "0 to 1.5 eV": 1.15}, "shares_at_the_fermi_level_percent": {"Co 3d": 84, "Gd 5d": 6, "the rest": 10}, "states_at_the_fermi_level_per_eV_per_atom_of_its_element": {"Gd 5d": 0.47, "Gd 4f": 0.02, "Co 3d": 0.8}}, "ground_state": {"method": "r²SCAN", "program": "our DFT code", "energy_above_hull_meV_per_atom": 0, "magnetic_order": "ferrimagnetic"}, "notes_on_the_results": {"notes": ["Within 1.5 eV of the Fermi level the density of states, per eV and atom and averaged over about 0.1 eV, is highest (1.49) at +0.60 eV. It stays above half of that from −0.47 to +1.43 eV. Within 1.5 eV of the Fermi level it is lowest (0.60) at the upper end of that range."]}, "run_times": {"this_property": ["Our DFT code, r²SCAN single point with density of states (19 atoms, 6×6×6 k-mesh, 11×11×11 k-mesh for the density of states, spin-polarised): 1.9 min on 16 vCPUs (AMD EPYC)."]}}